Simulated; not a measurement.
{"formula": "Zr4AuAs", "space_group": "P4/mcc", "property": "electric field gradients and quadrupole couplings", "method": {"name": "r²SCAN", "program": "dft", "known_error": "These runs use's own PAW data, which differ from the ground state's."}, "notes": ["The gradients are for atoms at rest. Vzz is the tensor's principal value of largest size. A coupling is the size of eQVzz/h, for the isotope's tabulated quadrupole moment Q (Stone, IAEA, INDC(NDS)-0833, 2021).", "Spin–orbit coupling is left out, which can move the gradients at and beside Au. In our tests it moved some heavy elements' by next to nothing, and Bi's in Bi₂Se₃ by over half."], "caution": "Some of these results are doubtful; see the notes after them.", "structure": {"cell": {"a": 6.661, "c": 5.545}, "sites": [["Zr", "8m", 0.1584, 0.3495, 0], ["Au", "2a", 0, 0, 0.25], ["As", "2c", 0.5, 0.5, 0.25]], "relaxed_in": "r²SCAN", "starting_structure": "a calculated one from the Alexandria database"}, "values": {"sites": {"Zr": {"Vzz_1e21_V_per_m2": 4.38, "asymmetry": 0.03, "isotope": "91Zr", "quadrupole_coupling_size_MHz": 18.6, "highest_NQR_line_MHz": 5.59}, "Au": {"Vzz_1e21_V_per_m2": 11.6, "asymmetry": 0.0, "Vzz_axis": "along c (towards a neighbouring Au)", "isotope": "197Au", "quadrupole_coupling_size_MHz": 154, "highest_NQR_line_MHz": 76.9}, "As": {"Vzz_1e21_V_per_m2": 17.7, "asymmetry": 0.0, "isotope": "75As", "quadrupole_coupling_size_MHz": 133, "highest_NQR_line_MHz": 66.6}}}, "ground_state": {"method": "r²SCAN", "program": "dft", "energy_above_hull_meV_per_atom": 61, "magnetic_order": "none"}, "notes_on_the_results": {"notes": ["By Löwdin's projections in the DFT code, Au's d orbitals hold 9.47 electrons, and dxy + dx²−y² − (dxz + dyz)/2 − dz² is 0.00, with z along the axis of Vzz. These counts move charge from anions to cations, so they compare only between sites with like neighbours, and to about 0.03 electron. A positive imbalance makes Vzz more positive, but uneven p orbitals, which aren't counted, often outweigh it.", "The gradient at Au is less sure than the known error says. Those of linear gold(I) were 11 to 38% too small, and those of square-planar gold(III) up to 1.9 mm/s off, most of all where the measured one is near zero.", "At Zr and As, a coarser mesh of k-points may change the gradient by up to a quarter, or by 0.04 × 10²¹ V/m² where it is small."]}, "run_times": {"this_property": ["r²SCAN single point with electric field gradients (12 atoms, 768 k-points): 25 s on 4 vCPUs (AMD EPYC).", "r²SCAN single point with electric field gradients on a coarser k-mesh as a check (12 atoms, 360 k-points): 41 s on 4 vCPUs (Intel Xeon).", "r²SCAN single point (12 atoms, 360 k-points): 39 s on 4 vCPUs (Intel Xeon).", "Together these used 7.0 vCPU-minutes."]}}